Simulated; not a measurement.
{"formula": "TiNbMo", "space_group": "Fmm2", "property": "orbital make-up of the electronic states", "method": {"name": "r²SCAN, with Löwdin's projections of the states", "program": "our DFT code", "known_error": "In our tests on 61 crystals, our DFT code and VASP agreed within 0.05 eV on a centre and 1 point on a share nine times in ten, but another choice of orbitals often changes a share by 10 to 60% of itself, and typically moves a centre by 0.1 eV, or by 0.3 for an early metal's d and 0.7 for a metal's p."}, "notes": ["Our DFT code projects the states on free atoms' orbitals, made orthogonal by Löwdin's method, and our own script averages over energy, so counts and shares are approximate.", "A shell's centre is the mean energy of the middle 80% of its filled states, over all its element's atoms, and its marks are the means around their 10% and 90% points. Its count includes its share of the bonds, so a formally empty shell has one too.", "Energies are from the Fermi level, and states are counted down to −17 eV. A shell may have gaps between its marks, so its centre is a mean and needn't be a level. Weight in a distant band can pull a mark far out, and the centre too.", "Densities of states are of both spins, and are converged to about 5%, except beside narrow peaks and in dips. Those at the Fermi level are averaged over about 0.1 eV, so beside a steep edge they take in its tail.", "The rest of the states lies in shells that aren't named, such as most elements' outer s, or in no orbital, as between the atoms. Most metals' empty p shells aren't projected on, so their neighbours' counts and shares take in part of that weight."], "values": {"filled_shells": {"Ti 3d": {"electrons_per_atom": 2.8, "centre_eV": -1.24, "lower_mark_eV": -3.0, "upper_mark_eV": -0.2}, "Nb 4d": {"electrons_per_atom": 4.3, "centre_eV": -1.85, "lower_mark_eV": -3.5, "upper_mark_eV": -0.4}, "Mo 4d": {"electrons_per_atom": 5.3, "centre_eV": -2.13, "lower_mark_eV": -3.7, "upper_mark_eV": -0.6}}, "states_at_the_fermi_level_per_eV_per_atom": 1.19, "mean_states_per_eV_per_atom_in_ranges_from_the_fermi_level": {"−1.5 to 0 eV": 1.28, "−0.3 to 0 eV": 1.26, "0 to 0.3 eV": 1.14, "0 to 1.5 eV": 0.72}, "shares_at_the_fermi_level_percent": {"Ti 3d": 42, "Nb 4d": 25, "Mo 4d": 19, "the rest": 14}, "states_at_the_fermi_level_per_eV_per_atom_of_its_element": {"Ti 3d": 1.49, "Nb 4d": 0.88, "Mo 4d": 0.69}}, "structure": {"cell": {"a": 3.213, "b": 4.703, "c": 13.286}, "sites": [["Ti", "4a", 0, 0, 0], ["Nb", "4a", 0, 0, 0.3208], ["Mo", "4a", 0, 0, 0.6582]], "relaxed_in": "r²SCAN", "starting_structure": "a calculated one, made by putting other elements into a structure from the Materials Project or the Crystallography Open Database and relaxing it with the learned potential PET-OMat"}, "ground_state": {"method": "r²SCAN", "program": "our DFT code", "energy_above_hull_meV_per_atom": 70, "magnetic_order": "none"}, "notes_on_the_results": {"notes": ["Within 1.5 eV of the Fermi level the density of states, per eV and atom and averaged over about 0.1 eV, is highest (1.58) at −0.65 eV. Within 1.5 eV of the Fermi level it is lowest (0.50) at +0.95 eV.", "The remaining notes are on the crystal's structure and ground state.", "Another structure of this formula, one from Alexandria in space group P3m1, lies 51 meV per atom below the crystal."]}, "run_times": {"this_property": ["Our DFT code, r²SCAN single point with density of states (3 atoms, 14×14×14 k-mesh, 25×25×25 k-mesh for the density of states): 30 s on 16 vCPUs (AMD EPYC)."]}}